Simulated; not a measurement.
{"material": "amorphous Hf₂Nd₂O₇ on 4H-SiC", "family": "amorphous insulators on GaN and silicon carbide", "design": {"channel": "4H-SiC", "host": "Nd", "guest": "Hf", "share": 0.5, "nitrogen": 0}, "what": "one periodic stack of amorphous Hf₂Nd₂O₇ and 4H-SiC(0001), with two interfaces", "formula": "Hf16Nd16C120H24O68Si120", "method": "Quenched from the melt with the learned potential PET-MAD, and partly relaxed in r²SCAN (our DFT code) with the channel's inner planes held. The barriers use this stack's line-up, HSE06 edges for the channel, and dielectric-dependent PBE0 edges for the vibrating glass. The channel is two mirrored halves, whose backs are capped with hydrogen and face each other across a gap.", "check_against_measurements": {"summary": "Barriers for holes were compared with 18 photoemission values from three groups, mostly of simple oxides on GaN. A change of insulator within one group's values was 0.63 eV off, against 1.03 eV for predicting no change, but among the metal oxides alone it was hardly better than predicting no change. Barriers for electrons failed the same check (1.6 eV off, no better than no change), and oxynitrides, the interface's own dipole and the other properties are unchecked.", "properties": {"barrier for holes": {"bar": "missed, with an error in a change of 0.63 eV, where 0.5 was allowed and predicting no change gives 1.03", "least_change_taken_as_resolved": "0.65 eV"}}, "failed": {"barrier for electrons": "an error in a change of 1.63 eV, against a bar of 0.50 and 1.60 for predicting no change"}}, "known_limit": "Against 12 measured cases on GaN and SiC, ten of this method's conduction edges were within about 0.8 eV, as often high as low. MgO's was about 3 eV too low, and that of an oxide of Al and Ti 1.5 eV too high. So a change in the barrier for electrons between insulators was no better than predicting none. Where our DFT code holds a lanthanide's 4f shell in the core, it uses pslibrary's PAW files with an added f projector. That projector was set by agreement with VASP, so a repeat in VASP isn't wholly independent.", "caveats": ["The learned potential treated Nd as La. DFT has Nd with its 4f shell in the core, so the edges leave out any 4f levels.", "By our own rule, a cell is partly crystallised if its cations' strongest Bragg peak is over half a perfect crystal's. Glassy ones have 0.15 to 0.4 of it, and some lie between.", "The hybrid's gaps of these glasses can miss those of real films by about 2 eV either way. Silica's is 9.9 eV against a measured 8.9 (Afanas'ev and Stesmans, 2000), and MgO's barriers on GaN are 2.3 eV for holes and 0.1 for electrons, against a measured 1.2 and 2.8 (Supardan and colleagues, 2019)."], "against_photoemission": "This very pair wasn't compared. In the check's Al₂Hf₂O₇ on 4H-SiC, the insulator's conduction edge over the channel's valence edge is 0.24 eV below one group's measured value, and the barrier for holes is 1.01 eV above one group's measured value. In the check's HfO₂ on 4H-SiC, the insulator's conduction edge over the channel's valence edge is 0.23 eV above one group's measured value, and the barrier for holes is 0.57 eV above one group's measured value. This design may miss by another amount.", "quench_ps": 13.8, "partly_crystallised": false, "strongest_bragg_peak_of_the_cations": 0.379, "barriers_ev": {"electrons": -0.042, "holes": 2.554}, "r2scan_gap_at_one_k_point_ev": 2.312, "largest_force_left_ev_angstrom": 0.068, "structure_from_learned_potential": {"lattice_angstrom": [[9.228, 5.328, 0.0], [-9.228, 5.328, 0.0], [0.0, 0.0, 44.448]], "sites_fractional": [["Si", 0.0006, 0.5019, 0.6172], ["Si", 0.1694, 0.8383, 0.6169], ["Si", 0.9999, 0.9964, 0.6165], ["Si", 0.1742, 0.3448, 0.6168], ["Si", 0.3321, 0.673, 0.6164], ["Si", 0.3379, 0.1714, 0.6171], ["Si", 0.5044, 0.4995, 0.6142], ["Si", 0.6659, 0.8307, 0.619], ["Si", 0.5002, 0.0028, 0.6182], ["Si", 0.671, 0.3343, 0.6159], ["Si", 0.8358, 0.6651, 0.6149], ["Si", 0.8381, 0.1668, 0.6188], ["C", 0.1659, 0.67, 0.6025], ["C", 0.335, 0.0034, 0.6031], ["C", 0.1688, 0.1704, 0.6041], ["C", 0.3389, 0.5078, 0.6022], ["C", 0.5021, 0.8368, 0.6038], ["C", 0.5024, 0.3323, 0.6014], ["C", 0.6692, 0.6688, 0.6022], ["C", 0.833, 0.9983, 0.6037], ["C", 0.6699, 0.1657, 0.6037], ["C", 0.8356, 0.4988, 0.6016], ["C", 0.0035, 0.8342, 0.6019], ["C", 0.002, 0.3353, 0.6035], ["Si", 0.1661, 0.6673, 0.5599], ["Si", 0.3336, 0.0005, 0.5602], ["Si", 0.167, 0.1674, 0.5605], ["Si", 0.3341, 0.5016, 0.5597], ["Si", 0.5008, 0.8341, 0.5606], ["Si", 0.5002, 0.3326, 0.5594], ["Si", 0.6671, 0.6677, 0.5598], ["Si", 0.8327, 0.9994, 0.5607], ["Si", 0.6673, 0.166, 0.5606], ["Si", 0.8338, 0.4995, 0.5596], ["Si", 0.001, 0.8336, 0.5597], ["Si", 0.9998, 0.3333, 0.5605], ["C", 0.1667, 0.5, 0.5459], ["C", 0.3333, 0.8333, 0.5459], ["C", 0.1667, 1.0, 0.5459], ["C", 0.3333, 0.3333, 0.5459], ["C", 0.5, 0.6667, 0.5459], ["C", 0.5, 0.1667, 0.5459], ["C", 0.6667, 0.5, 0.5459], ["C", 0.8333, 0.8333, 0.5459], ["C", 0.6667, 1.0, 0.5459], ["C", 0.8333, 0.3333, 0.5459], ["C", 0.0, 0.6667, 0.5459], ["C", 0.0, 0.1667, 0.5459], ["Si", 0.1667, 0.5, 0.5033], ["Si", 0.3333, 0.8333, 0.5033], ["Si", 0.1667, 1.0, 0.5033], ["Si", 0.3333, 0.3333, 0.5033], ["Si", 0.5, 0.6667, 0.5033], ["Si", 0.5, 0.1667, 0.5033], ["Si", 0.6667, 0.5, 0.5033], ["Si", 0.8333, 0.8333, 0.5033], ["Si", 0.6667, 1.0, 0.5033], ["Si", 0.8333, 0.3333, 0.5033], ["Si", 0.0, 0.6667, 0.5033], ["Si", 0.0, 0.1667, 0.5033], ["C", 0.1667, 0.6667, 0.4891], ["C", 0.3333, 0.0, 0.4891], ["C", 0.1667, 0.1667, 0.4891], ["C", 0.3333, 0.5, 0.4891], ["C", 0.5, 0.8333, 0.4891], ["C", 0.5, 0.3333, 0.4891], ["C", 0.6667, 0.6667, 0.4891], ["C", 0.8333, 0.0, 0.4891], ["C", 0.6667, 0.1667, 0.4891], ["C", 0.8333, 0.5, 0.4891], ["C", 0.0, 0.8333, 0.4891], ["C", 0.0, 0.3333, 0.4891], ["Si", 0.1667, 0.6667, 0.4466], ["Si", 0.3333, 0.0, 0.4466], ["Si", 0.1667, 0.1667, 0.4466], ["Si", 0.3333, 0.5, 0.4466], ["Si", 0.5, 0.8333, 0.4466], ["Si", 0.5, 0.3333, 0.4466], ["Si", 0.6667, 0.6667, 0.4466], ["Si", 0.8333, 0.0, 0.4466], ["Si", 0.6667, 0.1667, 0.4466], ["Si", 0.8333, 0.5, 0.4466], ["Si", 0.0, 0.8333, 0.4466], ["Si", 0.0, 0.3333, 0.4466], ["C", 1.0, 0.5, 0.4326], ["C", 0.1667, 0.8333, 0.4326], ["C", 0.0, 0.0, 0.4326], ["C", 0.1667, 0.3333, 0.4326], ["C", 0.3333, 0.6667, 0.4326], ["C", 0.3333, 0.1667, 0.4326], ["C", 0.5, 0.5, 0.4326], ["C", 0.6667, 0.8333, 0.4326], ["C", 0.5, 1.0, 0.4326], ["C", 0.6667, 0.3333, 0.4326], ["C", 0.8333, 0.6667, 0.4326], ["C", 0.8333, 0.1667, 0.4326], ["Si", 1.0, 0.5, 0.39], ["Si", 0.1667, 0.8333, 0.39], ["Si", 0.0, 0.0, 0.39], ["Si", 0.1667, 0.3333, 0.39], ["Si", 0.3333, 0.6667, 0.39], ["Si", 0.3333, 0.1667, 0.39], ["Si", 0.5, 0.5, 0.39], ["Si", 0.6667, 0.8333, 0.39], ["Si", 0.5, 1.0, 0.39], ["Si", 0.6667, 0.3333, 0.39], ["Si", 0.8333, 0.6667, 0.39], ["Si", 0.8333, 0.1667, 0.39], ["C", 0.1667, 0.6667, 0.3758], ["C", 0.3333, 0.0, 0.3758], ["C", 0.1667, 0.1667, 0.3758], ["C", 0.3333, 0.5, 0.3758], ["C", 0.5, 0.8333, 0.3758], ["C", 0.5, 0.3333, 0.3758], ["C", 0.6667, 0.6667, 0.3758], ["C", 0.8333, 0.0, 0.3758], ["C", 0.6667, 0.1667, 0.3758], ["C", 0.8333, 0.5, 0.3758], ["C", 0.0, 0.8333, 0.3758], ["C", 0.0, 0.3333, 0.3758], ["H", 0.1667, 0.6667, 0.3517], ["H", 0.3333, 0.0, 0.3517], ["H", 0.1667, 0.1667, 0.3517], ["H", 0.3333, 0.5, 0.3517], ["H", 0.5, 0.8333, 0.3517], ["H", 0.5, 0.3333, 0.3517], ["H", 0.6667, 0.6667, 0.3517], ["H", 0.8333, 0.0, 0.3517], ["H", 0.6667, 0.1667, 0.3517], ["H", 0.8333, 0.5, 0.3517], ["H", 0.0, 0.8333, 0.3517], ["H", 0.0, 0.3333, 0.3517], ["Si", 0.9982, 0.5013, 0.0021], ["Si", 0.1642, 0.834, 0.0003], ["Si", 0.9994, 0.0028, 0.9981], ["Si", 0.167, 0.335, 0.9977], ["Si", 0.3292, 0.6678, 0.9994], ["Si", 0.3339, 0.1706, 0.9985], ["Si", 0.4997, 0.5023, 1.0], ["Si", 0.6712, 0.8324, 0.9996], ["Si", 0.5, 0.0029, 0.9997], ["Si", 0.6638, 0.3329, 0.0018], ["Si", 0.8327, 0.6617, 0.0002], ["Si", 0.8307, 0.1669, 0.9997], ["C", 0.1656, 0.6682, 0.015], ["C", 0.3326, 0.0026, 0.0132], ["C", 0.1671, 0.169, 0.0125], ["C", 0.3314, 0.5016, 0.0132], ["C", 0.5004, 0.8339, 0.0125], ["C", 0.498, 0.3346, 0.0143], ["C", 0.6674, 0.6655, 0.0141], ["C", 0.8337, 0.0015, 0.0137], ["C", 0.665, 0.1668, 0.0146], ["C", 0.831, 0.4974, 0.0154], ["C", 0.9973, 0.834, 0.0134], ["C", 0.0007, 0.3336, 0.0133], ["Si", 0.1668, 0.667, 0.057], ["Si", 0.3333, 0.0008, 0.0562], ["Si", 0.1667, 0.1671, 0.0558], ["Si", 0.3326, 0.5, 0.0562], ["Si", 0.5001, 0.8334, 0.056], ["Si", 0.4992, 0.3333, 0.0567], ["Si", 0.667, 0.6665, 0.0566], ["Si", 0.8335, 0.0002, 0.0563], ["Si", 0.6664, 0.1664, 0.0569], ["Si", 0.8328, 0.4996, 0.0574], ["Si", 0.9993, 0.8338, 0.0562], ["Si", 0.0007, 0.333, 0.0563], ["C", 0.1667, 0.5, 0.0707], ["C", 0.3333, 0.8333, 0.0707], ["C", 0.1667, 1.0, 0.0707], ["C", 0.3333, 0.3333, 0.0707], ["C", 0.5, 0.6667, 0.0707], ["C", 0.5, 0.1667, 0.0707], ["C", 0.6667, 0.5, 0.0707], ["C", 0.8333, 0.8333, 0.0707], ["C", 0.6667, 1.0, 0.0707], ["C", 0.8333, 0.3333, 0.0707], ["C", 0.0, 0.6667, 0.0707], ["C", 0.0, 0.1667, 0.0707], ["Si", 0.1667, 0.5, 0.1133], ["Si", 0.3333, 0.8333, 0.1133], ["Si", 0.1667, 1.0, 0.1133], ["Si", 0.3333, 0.3333, 0.1133], ["Si", 0.5, 0.6667, 0.1133], ["Si", 0.5, 0.1667, 0.1133], ["Si", 0.6667, 0.5, 0.1133], ["Si", 0.8333, 0.8333, 0.1133], ["Si", 0.6667, 1.0, 0.1133], ["Si", 0.8333, 0.3333, 0.1133], ["Si", 0.0, 0.6667, 0.1133], ["Si", 0.0, 0.1667, 0.1133], ["C", 0.1667, 0.6667, 0.1275], ["C", 0.3333, 0.0, 0.1275], ["C", 0.1667, 0.1667, 0.1275], ["C", 0.3333, 0.5, 0.1275], ["C", 0.5, 0.8333, 0.1275], ["C", 0.5, 0.3333, 0.1275], ["C", 0.6667, 0.6667, 0.1275], ["C", 0.8333, 0.0, 0.1275], ["C", 0.6667, 0.1667, 0.1275], ["C", 0.8333, 0.5, 0.1275], ["C", 0.0, 0.8333, 0.1275], ["C", 0.0, 0.3333, 0.1275], ["Si", 0.1667, 0.6667, 0.17], ["Si", 0.3333, 0.0, 0.17], ["Si", 0.1667, 0.1667, 0.17], ["Si", 0.3333, 0.5, 0.17], ["Si", 0.5, 0.8333, 0.17], ["Si", 0.5, 0.3333, 0.17], ["Si", 0.6667, 0.6667, 0.17], ["Si", 0.8333, 0.0, 0.17], ["Si", 0.6667, 0.1667, 0.17], ["Si", 0.8333, 0.5, 0.17], ["Si", 0.0, 0.8333, 0.17], ["Si", 0.0, 0.3333, 0.17], ["C", 1.0, 0.5, 0.184], ["C", 0.1667, 0.8333, 0.184], ["C", 0.0, 0.0, 0.184], ["C", 0.1667, 0.3333, 0.184], ["C", 0.3333, 0.6667, 0.184], ["C", 0.3333, 0.1667, 0.184], ["C", 0.5, 0.5, 0.184], ["C", 0.6667, 0.8333, 0.184], ["C", 0.5, 1.0, 0.184], ["C", 0.6667, 0.3333, 0.184], ["C", 0.8333, 0.6667, 0.184], ["C", 0.8333, 0.1667, 0.184], ["Si", 1.0, 0.5, 0.2266], ["Si", 0.1667, 0.8333, 0.2266], ["Si", 0.0, 0.0, 0.2266], ["Si", 0.1667, 0.3333, 0.2266], ["Si", 0.3333, 0.6667, 0.2266], ["Si", 0.3333, 0.1667, 0.2266], ["Si", 0.5, 0.5, 0.2266], ["Si", 0.6667, 0.8333, 0.2266], ["Si", 0.5, 1.0, 0.2266], ["Si", 0.6667, 0.3333, 0.2266], ["Si", 0.8333, 0.6667, 0.2266], ["Si", 0.8333, 0.1667, 0.2266], ["C", 0.1667, 0.6667, 0.2408], ["C", 0.3333, 0.0, 0.2408], ["C", 0.1667, 0.1667, 0.2408], ["C", 0.3333, 0.5, 0.2408], ["C", 0.5, 0.8333, 0.2408], ["C", 0.5, 0.3333, 0.2408], ["C", 0.6667, 0.6667, 0.2408], ["C", 0.8333, 0.0, 0.2408], ["C", 0.6667, 0.1667, 0.2408], ["C", 0.8333, 0.5, 0.2408], ["C", 0.0, 0.8333, 0.2408], ["C", 0.0, 0.3333, 0.2408], ["H", 0.1667, 0.6667, 0.2649], ["H", 0.3333, 0.0, 0.2649], ["H", 0.1667, 0.1667, 0.2649], ["H", 0.3333, 0.5, 0.2649], ["H", 0.5, 0.8333, 0.2649], ["H", 0.5, 0.3333, 0.2649], ["H", 0.6667, 0.6667, 0.2649], ["H", 0.8333, 0.0, 0.2649], ["H", 0.6667, 0.1667, 0.2649], ["H", 0.8333, 0.5, 0.2649], ["H", 0.0, 0.8333, 0.2649], ["H", 0.0, 0.3333, 0.2649], ["Nd", 0.4211, 0.5879, 0.6852], ["O", 0.6035, 0.1887, 0.801], ["O", 0.6707, 0.3367, 0.6524], ["O", 0.3174, 0.6826, 0.6534], ["O", 0.6812, 0.8236, 0.9631], ["O", 0.4578, 0.6692, 0.8474], ["O", 0.506, 0.4823, 0.6507], ["Nd", 0.097, 0.8354, 0.7568], ["O", 0.3506, 0.1888, 0.9611], ["O", 0.01, 0.5156, 0.6543], ["O", 0.3677, 0.3526, 0.7067], ["O", 0.3153, 0.6726, 0.962], ["Nd", 0.6779, 0.1945, 0.8533], ["O", 0.4481, 0.2507, 0.7616], ["Hf", 0.7703, 0.9357, 0.8581], ["O", 0.7848, 0.7538, 0.8567], ["Hf", 0.1431, 0.669, 0.6817], ["O", 0.0797, 0.2483, 0.7356], ["O", 0.3483, 0.4288, 0.7704], ["O", 0.0008, 0.7341, 0.8063], ["Hf", 0.3547, 0.3893, 0.9311], ["O", 0.8326, 0.6395, 0.9635], ["O", 0.6232, 0.5928, 0.8075], ["Nd", 0.1233, 0.2012, 0.8479], ["O", 0.7672, 0.5743, 0.9077], ["O", 0.3847, 0.3415, 0.8342], ["Nd", 0.9561, 0.2349, 0.9224], ["O", 0.232, 0.7213, 0.8467], ["O", 0.6552, 0.8183, 0.6564], ["Hf", 0.397, 0.5153, 0.8115], ["O", 0.5032, 0.0147, 0.9624], ["Nd", 0.6673, 0.0139, 0.6914], ["O", 0.1984, 0.4506, 0.8348], ["Nd", 0.8902, 0.0637, 0.7643], ["O", 0.9021, 0.9753, 0.8197], ["O", 0.7614, 0.4332, 0.7544], ["Nd", 0.0738, 0.1784, 0.6833], ["O", 0.7417, 0.1467, 0.7393], ["Hf", 0.1469, 0.6721, 0.9355], ["O", 0.7798, 0.4317, 0.845], ["Nd", 0.0082, 0.5174, 0.8177], ["O", 0.4184, 0.0018, 0.8436], ["O", 0.8471, 0.161, 0.656], ["O", 0.0881, 0.7874, 0.9064], ["Hf", 0.4998, 0.1708, 0.9331], ["O", 0.1821, 0.0215, 0.858], ["O", 0.0146, 0.6923, 0.7115], ["Nd", 0.3567, 0.1237, 0.8092], ["O", 0.174, 0.3368, 0.9598], ["O", 0.838, 0.7952, 0.7654], ["Hf", 0.3434, 0.7338, 0.7486], ["O", 0.4567, 0.3075, 0.9076], ["O", 0.4238, 0.6988, 0.7886], ["Nd", 0.8603, 0.7861, 0.6897], ["O", 0.8917, 0.1554, 0.8657], ["O", 0.9492, 0.318, 0.7871], ["O", 0.9936, 0.5101, 0.965], ["O", 0.6585, 0.3298, 0.9643], ["Hf", 0.2485, 0.8928, 0.8761], ["Hf", 0.2894, 0.564, 0.8759], ["Hf", 0.8161, 0.4593, 0.9334], ["O", 0.8575, 0.992, 0.7114], ["O", 0.7471, 0.9239, 0.9027], ["O", 0.8414, 0.6608, 0.6506], ["O", 0.488, 0.0044, 0.6554], ["O", 0.0014, 0.4824, 0.9114], ["O", 0.9978, 0.0064, 0.9614], ["Hf", 0.8374, 0.7633, 0.8113], ["O", 0.1976, 0.0503, 0.7142], ["Hf", 0.3364, 0.0225, 0.6867], ["Hf", 0.6251, 0.2289, 0.7576], ["O", 0.1354, 0.6265, 0.7673], ["O", 0.1928, 0.3711, 0.6531], ["Nd", 0.9844, 0.4173, 0.7407], ["O", 0.7011, 0.2648, 0.9104], ["O", 0.4913, 0.5004, 0.9633], ["O", 0.2975, 0.7192, 0.9027], ["O", 0.2157, 0.5775, 0.713], ["Hf", 0.4177, 0.8329, 0.8209], ["Hf", 0.5467, 0.3622, 0.6815], ["O", 0.1921, 0.3506, 0.8943], ["O", 0.8267, 0.1728, 0.9633], ["Nd", 0.5285, 0.8384, 0.9302], ["Nd", 0.8881, 0.8212, 0.9277], ["O", 0.3245, 0.8617, 0.7138], ["O", 0.3549, 0.8984, 0.7809], ["O", 0.3504, 0.1772, 0.6552], ["O", 0.9976, 0.9805, 0.6531], ["O", 0.5209, 0.1817, 0.7065], ["O", 0.6554, 0.5498, 0.7036], ["Nd", 0.6186, 0.505, 0.8679], ["Nd", 0.6117, 0.558, 0.7532], ["O", 0.1588, 0.8238, 0.9637], ["O", 0.6282, 0.9524, 0.8335], ["O", 0.4459, 0.5712, 0.9044], ["O", 0.5147, 0.7356, 0.7287], ["O", 0.4171, 0.0084, 0.9039], ["Hf", 0.2647, 0.2406, 0.7448], ["O", 0.182, 0.85, 0.6556], ["O", 0.1499, 0.0789, 0.7765]]}, "structure_after_r2scan": {"lattice_angstrom": [[9.228, 5.328, 0.0], [-9.228, 5.328, 0.0], [0.0, 0.0, 44.448]], "sites_fractional": [["Si", 0.9983, 0.4994, 0.6172], ["Si", 0.1672, 0.8355, 0.6168], ["Si", 0.9976, 0.9933, 0.6172], ["Si", 0.1709, 0.3409, 0.6176], ["Si", 0.3299, 0.6696, 0.6172], ["Si", 0.3355, 0.169, 0.617], ["Si", 0.5012, 0.4979, 0.6146], ["Si", 0.664, 0.8281, 0.6194], ["Si", 0.4985, 0.0002, 0.6189], ["Si", 0.669, 0.3332, 0.6163], ["Si", 0.8333, 0.6626, 0.6153], ["Si", 0.8363, 0.1642, 0.6195], ["C", 0.1646, 0.6677, 0.6028], ["C", 0.3338, 0.0013, 0.6034], ["C", 0.1663, 0.1674, 0.6044], ["C", 0.3357, 0.5046, 0.6026], ["C", 0.5, 0.8342, 0.6044], ["C", 0.5006, 0.3312, 0.6017], ["C", 0.6668, 0.6664, 0.6024], ["C", 0.8315, 0.9961, 0.6041], ["C", 0.6681, 0.1643, 0.6044], ["C", 0.8336, 0.497, 0.6017], ["C", 0.0013, 0.8318, 0.6021], ["C", 0.9999, 0.3329, 0.6038], ["Si", 0.166, 0.6669, 0.5601], ["Si", 0.3335, 0.0002, 0.5603], ["Si", 0.1664, 0.1668, 0.5607], ["Si", 0.3336, 0.5012, 0.56], ["Si", 0.5004, 0.8337, 0.5609], ["Si", 0.5, 0.3325, 0.5596], ["Si", 0.6667, 0.6673, 0.56], ["Si", 0.8324, 0.999, 0.5609], ["Si", 0.6671, 0.1658, 0.5609], ["Si", 0.8335, 0.499, 0.5597], ["Si", 0.0005, 0.8331, 0.5599], ["Si", 0.9993, 0.3328, 0.5607], ["C", 0.1667, 0.5, 0.5459], ["C", 0.3333, 0.8333, 0.5459], ["C", 0.1667, 1.0, 0.5459], ["C", 0.3333, 0.3333, 0.5459], ["C", 0.5, 0.6667, 0.5459], ["C", 0.5, 0.1667, 0.5459], ["C", 0.6667, 0.5, 0.5459], ["C", 0.8333, 0.8333, 0.5459], ["C", 0.6667, 1.0, 0.5459], ["C", 0.8333, 0.3333, 0.5459], ["C", 0.0, 0.6667, 0.5459], ["C", 0.0, 0.1667, 0.5459], ["Si", 0.1667, 0.5, 0.5033], ["Si", 0.3333, 0.8333, 0.5033], ["Si", 0.1667, 1.0, 0.5033], ["Si", 0.3333, 0.3333, 0.5033], ["Si", 0.5, 0.6667, 0.5033], ["Si", 0.5, 0.1667, 0.5033], ["Si", 0.6667, 0.5, 0.5033], ["Si", 0.8333, 0.8333, 0.5033], ["Si", 0.6667, 1.0, 0.5033], ["Si", 0.8333, 0.3333, 0.5033], ["Si", 0.0, 0.6667, 0.5033], ["Si", 0.0, 0.1667, 0.5033], ["C", 0.1667, 0.6667, 0.4891], ["C", 0.3333, 0.0, 0.4891], ["C", 0.1667, 0.1667, 0.4891], ["C", 0.3333, 0.5, 0.4891], ["C", 0.5, 0.8333, 0.4891], ["C", 0.5, 0.3333, 0.4891], ["C", 0.6667, 0.6667, 0.4891], ["C", 0.8333, 0.0, 0.4891], ["C", 0.6667, 0.1667, 0.4891], ["C", 0.8333, 0.5, 0.4891], ["C", 0.0, 0.8333, 0.4891], ["C", 0.0, 0.3333, 0.4891], ["Si", 0.1667, 0.6667, 0.4466], ["Si", 0.3333, 0.0, 0.4466], ["Si", 0.1667, 0.1667, 0.4466], ["Si", 0.3333, 0.5, 0.4466], ["Si", 0.5, 0.8333, 0.4466], ["Si", 0.5, 0.3333, 0.4466], ["Si", 0.6667, 0.6667, 0.4466], ["Si", 0.8333, 0.0, 0.4466], ["Si", 0.6667, 0.1667, 0.4466], ["Si", 0.8333, 0.5, 0.4466], ["Si", 0.0, 0.8333, 0.4466], ["Si", 0.0, 0.3333, 0.4466], ["C", 1.0, 0.5, 0.4326], ["C", 0.1667, 0.8333, 0.4326], ["C", 0.0, 0.0, 0.4326], ["C", 0.1667, 0.3333, 0.4326], ["C", 0.3333, 0.6667, 0.4326], ["C", 0.3333, 0.1667, 0.4326], ["C", 0.5, 0.5, 0.4326], ["C", 0.6667, 0.8333, 0.4326], ["C", 0.5, 1.0, 0.4326], ["C", 0.6667, 0.3333, 0.4326], ["C", 0.8333, 0.6667, 0.4326], ["C", 0.8333, 0.1667, 0.4326], ["Si", 1.0, 0.5, 0.39], ["Si", 0.1667, 0.8333, 0.39], ["Si", 0.0, 0.0, 0.39], ["Si", 0.1667, 0.3333, 0.39], ["Si", 0.3333, 0.6667, 0.39], ["Si", 0.3333, 0.1667, 0.39], ["Si", 0.5, 0.5, 0.39], ["Si", 0.6667, 0.8333, 0.39], ["Si", 0.5, 1.0, 0.39], ["Si", 0.6667, 0.3333, 0.39], ["Si", 0.8333, 0.6667, 0.39], ["Si", 0.8333, 0.1667, 0.39], ["C", 0.1667, 0.6667, 0.3758], ["C", 0.3333, 0.0, 0.3758], ["C", 0.1667, 0.1667, 0.3758], ["C", 0.3333, 0.5, 0.3758], ["C", 0.5, 0.8333, 0.3758], ["C", 0.5, 0.3333, 0.3758], ["C", 0.6667, 0.6667, 0.3758], ["C", 0.8333, 0.0, 0.3758], ["C", 0.6667, 0.1667, 0.3758], ["C", 0.8333, 0.5, 0.3758], ["C", 0.0, 0.8333, 0.3758], ["C", 0.0, 0.3333, 0.3758], ["H", 0.1667, 0.6667, 0.3517], ["H", 0.3333, 0.0, 0.3517], ["H", 0.1667, 0.1667, 0.3517], ["H", 0.3333, 0.5, 0.3517], ["H", 0.5, 0.8333, 0.3517], ["H", 0.5, 0.3333, 0.3517], ["H", 0.6667, 0.6667, 0.3517], ["H", 0.8333, 0.0, 0.3517], ["H", 0.6667, 0.1667, 0.3517], ["H", 0.8333, 0.5, 0.3517], ["H", 0.0, 0.8333, 0.3517], ["H", 0.0, 0.3333, 0.3517], ["Si", 0.9983, 0.5009, 0.0014], ["Si", 0.1653, 0.8339, 0.0003], ["Si", 0.999, 0.0003, 0.9976], ["Si", 0.1665, 0.3337, 0.9972], ["Si", 0.3295, 0.6676, 0.999], ["Si", 0.3342, 0.1698, 0.9983], ["Si", 0.4996, 0.5014, 0.9997], ["Si", 0.67, 0.8315, 0.9991], ["Si", 0.5009, 0.0026, 0.9995], ["Si", 0.6643, 0.3325, 0.0013], ["Si", 0.8332, 0.6619, 0.0001], ["Si", 0.8319, 0.1663, 0.9989], ["C", 0.1657, 0.6673, 0.0146], ["C", 0.3336, 0.0024, 0.013], ["C", 0.1667, 0.1677, 0.012], ["C", 0.3314, 0.5009, 0.0127], ["C", 0.5005, 0.8336, 0.0123], ["C", 0.4986, 0.3342, 0.014], ["C", 0.6674, 0.6651, 0.0138], ["C", 0.8335, 0.0005, 0.0133], ["C", 0.6662, 0.1668, 0.0141], ["C", 0.8313, 0.4972, 0.015], ["C", 0.9982, 0.8333, 0.0134], ["C", 0.0009, 0.3335, 0.0128], ["Si", 0.1666, 0.6666, 0.0568], ["Si", 0.3334, 0.0008, 0.0561], ["Si", 0.1666, 0.1669, 0.0556], ["Si", 0.3324, 0.4999, 0.0559], ["Si", 0.5001, 0.8333, 0.0559], ["Si", 0.4994, 0.3333, 0.0565], ["Si", 0.6669, 0.6664, 0.0564], ["Si", 0.8334, 1.0, 0.056], ["Si", 0.6666, 0.1664, 0.0566], ["Si", 0.8328, 0.4994, 0.0571], ["Si", 0.9993, 0.8335, 0.0562], ["Si", 0.0006, 0.3331, 0.056], ["C", 0.1667, 0.5, 0.0707], ["C", 0.3333, 0.8333, 0.0707], ["C", 0.1667, 1.0, 0.0707], ["C", 0.3333, 0.3333, 0.0707], ["C", 0.5, 0.6667, 0.0707], ["C", 0.5, 0.1667, 0.0707], ["C", 0.6667, 0.5, 0.0707], ["C", 0.8333, 0.8333, 0.0707], ["C", 0.6667, 1.0, 0.0707], ["C", 0.8333, 0.3333, 0.0707], ["C", 0.0, 0.6667, 0.0707], ["C", 0.0, 0.1667, 0.0707], ["Si", 0.1667, 0.5, 0.1133], ["Si", 0.3333, 0.8333, 0.1133], ["Si", 0.1667, 1.0, 0.1133], ["Si", 0.3333, 0.3333, 0.1133], ["Si", 0.5, 0.6667, 0.1133], ["Si", 0.5, 0.1667, 0.1133], ["Si", 0.6667, 0.5, 0.1133], ["Si", 0.8333, 0.8333, 0.1133], ["Si", 0.6667, 1.0, 0.1133], ["Si", 0.8333, 0.3333, 0.1133], ["Si", 0.0, 0.6667, 0.1133], ["Si", 0.0, 0.1667, 0.1133], ["C", 0.1667, 0.6667, 0.1275], ["C", 0.3333, 0.0, 0.1275], ["C", 0.1667, 0.1667, 0.1275], ["C", 0.3333, 0.5, 0.1275], ["C", 0.5, 0.8333, 0.1275], ["C", 0.5, 0.3333, 0.1275], ["C", 0.6667, 0.6667, 0.1275], ["C", 0.8333, 0.0, 0.1275], ["C", 0.6667, 0.1667, 0.1275], ["C", 0.8333, 0.5, 0.1275], ["C", 0.0, 0.8333, 0.1275], ["C", 0.0, 0.3333, 0.1275], ["Si", 0.1667, 0.6667, 0.17], ["Si", 0.3333, 0.0, 0.17], ["Si", 0.1667, 0.1667, 0.17], ["Si", 0.3333, 0.5, 0.17], ["Si", 0.5, 0.8333, 0.17], ["Si", 0.5, 0.3333, 0.17], ["Si", 0.6667, 0.6667, 0.17], ["Si", 0.8333, 0.0, 0.17], ["Si", 0.6667, 0.1667, 0.17], ["Si", 0.8333, 0.5, 0.17], ["Si", 0.0, 0.8333, 0.17], ["Si", 0.0, 0.3333, 0.17], ["C", 1.0, 0.5, 0.184], ["C", 0.1667, 0.8333, 0.184], ["C", 0.0, 0.0, 0.184], ["C", 0.1667, 0.3333, 0.184], ["C", 0.3333, 0.6667, 0.184], ["C", 0.3333, 0.1667, 0.184], ["C", 0.5, 0.5, 0.184], ["C", 0.6667, 0.8333, 0.184], ["C", 0.5, 1.0, 0.184], ["C", 0.6667, 0.3333, 0.184], ["C", 0.8333, 0.6667, 0.184], ["C", 0.8333, 0.1667, 0.184], ["Si", 1.0, 0.5, 0.2266], ["Si", 0.1667, 0.8333, 0.2266], ["Si", 0.0, 0.0, 0.2266], ["Si", 0.1667, 0.3333, 0.2266], ["Si", 0.3333, 0.6667, 0.2266], ["Si", 0.3333, 0.1667, 0.2266], ["Si", 0.5, 0.5, 0.2266], ["Si", 0.6667, 0.8333, 0.2266], ["Si", 0.5, 1.0, 0.2266], ["Si", 0.6667, 0.3333, 0.2266], ["Si", 0.8333, 0.6667, 0.2266], ["Si", 0.8333, 0.1667, 0.2266], ["C", 0.1667, 0.6667, 0.2408], ["C", 0.3333, 0.0, 0.2408], ["C", 0.1667, 0.1667, 0.2408], ["C", 0.3333, 0.5, 0.2408], ["C", 0.5, 0.8333, 0.2408], ["C", 0.5, 0.3333, 0.2408], ["C", 0.6667, 0.6667, 0.2408], ["C", 0.8333, 0.0, 0.2408], ["C", 0.6667, 0.1667, 0.2408], ["C", 0.8333, 0.5, 0.2408], ["C", 0.0, 0.8333, 0.2408], ["C", 0.0, 0.3333, 0.2408], ["H", 0.1667, 0.6667, 0.2649], ["H", 0.3333, 0.0, 0.2649], ["H", 0.1667, 0.1667, 0.2649], ["H", 0.3333, 0.5, 0.2649], ["H", 0.5, 0.8333, 0.2649], ["H", 0.5, 0.3333, 0.2649], ["H", 0.6667, 0.6667, 0.2649], ["H", 0.8333, 0.0, 0.2649], ["H", 0.6667, 0.1667, 0.2649], ["H", 0.8333, 0.5, 0.2649], ["H", 0.0, 0.8333, 0.2649], ["H", 0.0, 0.3333, 0.2649], ["Nd", 0.4106, 0.58, 0.6866], ["O", 0.5978, 0.1793, 0.8004], ["O", 0.6648, 0.3368, 0.653], ["O", 0.3126, 0.6751, 0.6544], ["O", 0.6748, 0.8202, 0.9624], ["O", 0.4546, 0.6678, 0.8465], ["O", 0.4992, 0.4822, 0.6514], ["Nd", 0.0932, 0.8329, 0.7553], ["O", 0.3516, 0.1876, 0.9606], ["O", 0.0051, 0.5123, 0.6544], ["O", 0.3511, 0.3424, 0.705], ["O", 0.3169, 0.6744, 0.9615], ["Nd", 0.6776, 0.1913, 0.8518], ["O", 0.4521, 0.2569, 0.7616], ["Hf", 0.7672, 0.9343, 0.8579], ["O", 0.7819, 0.753, 0.8555], ["Hf", 0.1323, 0.6646, 0.682], ["O", 0.077, 0.2476, 0.7362], ["O", 0.3622, 0.4392, 0.7679], ["O", 0.9946, 0.731, 0.8056], ["Hf", 0.3556, 0.3862, 0.9309], ["O", 0.8333, 0.6409, 0.9632], ["O", 0.6223, 0.5948, 0.8071], ["Nd", 0.119, 0.2057, 0.8472], ["O", 0.761, 0.5742, 0.9069], ["O", 0.3797, 0.3389, 0.8319], ["Nd", 0.959, 0.2502, 0.9214], ["O", 0.2285, 0.7271, 0.8457], ["O", 0.6536, 0.8145, 0.6571], ["Hf", 0.3972, 0.5188, 0.8101], ["O", 0.5054, 0.0136, 0.962], ["Nd", 0.6638, 0.0011, 0.6911], ["O", 0.1959, 0.4516, 0.8342], ["Nd", 0.8906, 0.0564, 0.7619], ["O", 0.8995, 0.9796, 0.8184], ["O", 0.7571, 0.4139, 0.7529], ["Nd", 0.0694, 0.1697, 0.6839], ["O", 0.7379, 0.1332, 0.7394], ["Hf", 0.1466, 0.6766, 0.9353], ["O", 0.7747, 0.4294, 0.8436], ["Nd", 0.0104, 0.5229, 0.8174], ["O", 0.4195, 0.0077, 0.8438], ["O", 0.8445, 0.1546, 0.6567], ["O", 0.0855, 0.7928, 0.9064], ["Hf", 0.5008, 0.1702, 0.9326], ["O", 0.1817, 0.0274, 0.8561], ["O", 0.9973, 0.6873, 0.711], ["Nd", 0.3537, 0.1242, 0.8087], ["O", 0.1723, 0.3354, 0.959], ["O", 0.8357, 0.7894, 0.764], ["Hf", 0.335, 0.7344, 0.7475], ["O", 0.4608, 0.3081, 0.9068], ["O", 0.4158, 0.7009, 0.7877], ["Nd", 0.8453, 0.7764, 0.6897], ["O", 0.8889, 0.1537, 0.8667], ["O", 0.9493, 0.3187, 0.7887], ["O", 0.9932, 0.5104, 0.9641], ["O", 0.6594, 0.33, 0.9636], ["Hf", 0.2438, 0.8968, 0.8756], ["Hf", 0.2906, 0.5625, 0.8759], ["Hf", 0.8132, 0.4611, 0.9325], ["O", 0.8588, 0.9859, 0.7113], ["O", 0.7344, 0.9138, 0.9022], ["O", 0.8361, 0.6544, 0.651], ["O", 0.4862, 0.9996, 0.6564], ["O", 0.999, 0.484, 0.9105], ["O", 0.9951, 0.9964, 0.961], ["Hf", 0.8376, 0.7681, 0.8102], ["O", 0.1909, 0.0502, 0.714], ["Hf", 0.3301, 0.0187, 0.6865], ["Hf", 0.6148, 0.2093, 0.7568], ["O", 0.1243, 0.6238, 0.7678], ["O", 0.1859, 0.3622, 0.6539], ["Nd", 0.981, 0.4108, 0.7426], ["O", 0.7031, 0.263, 0.9095], ["O", 0.4906, 0.4973, 0.9629], ["O", 0.2957, 0.7176, 0.9022], ["O", 0.2064, 0.5718, 0.7138], ["Hf", 0.4134, 0.8369, 0.8203], ["Hf", 0.5378, 0.3599, 0.6812], ["O", 0.189, 0.3443, 0.8936], ["O", 0.8302, 0.1718, 0.9624], ["Nd", 0.522, 0.8409, 0.9304], ["Nd", 0.8672, 0.8151, 0.9287], ["O", 0.2937, 0.8545, 0.7155], ["O", 0.3473, 0.9028, 0.7803], ["O", 0.3478, 0.1745, 0.6553], ["O", 0.9955, 0.9754, 0.654], ["O", 0.514, 0.1759, 0.7071], ["O", 0.6342, 0.5505, 0.7049], ["Nd", 0.6218, 0.5059, 0.8661], ["Nd", 0.6227, 0.5305, 0.7557], ["O", 0.1643, 0.8261, 0.9638], ["O", 0.6238, 0.9508, 0.8341], ["O", 0.4439, 0.5685, 0.9038], ["O", 0.5068, 0.769, 0.723], ["O", 0.4136, 0.0044, 0.904], ["Hf", 0.2637, 0.2407, 0.7444], ["O", 0.1799, 0.8457, 0.6556], ["O", 0.1522, 0.0766, 0.776]]}, "definitions": "The barrier for holes is the channel's valence edge less the insulator's, and that for electrons is the insulator's conduction edge less the channel's. By our own rule, the glass's valence edge passes over one filled level for every 20 anions, which in oxides usually puts it 0.2 to 0.7 eV under the highest, and with nitrogen can put it further. Its conduction edge passes over up to as many empty levels that are spread over fewer than ten atoms.", "run_times": ["r²SCAN and HSE06 on the channel's crystal in our DFT code (8 atoms): 8 s on 16 vCPUs (Intel Xeon).", "melt, quench and vibrations of the glass with PET-MAD, 6 runs (99 atoms): 936 to 2,551 s each on 4 vCPUs (AMD EPYC, Intel Xeon).", "r²SCAN relaxation of the glass in our DFT code, 6 runs (99 atoms): 188 to 785 s each on 16 vCPUs (AMD EPYC, Intel Xeon).", "levels of the glass in our DFT code, once with HSE06 and twice with dielectric-dependent PBE0, 6 runs (99 atoms): 411 to 823 s each on 16 vCPUs (AMD EPYC, Intel Xeon).", "melt and quench of the insulator on the channel with PET-MAD, 10 runs (268 atoms): 1,290 to 2,405 s each on 16 vCPUs (AMD EPYC).", "r²SCAN relaxation of the stack in our DFT code, 10 runs (364 atoms): 266 to 1,023 s each on 16 vCPUs (AMD EPYC, Intel Xeon)."]}